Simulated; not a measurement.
{"material": "amorphous Zn₇₀Mg₂₅In₅ oxide", "family": "amorphous oxide semiconductors", "design": {"base": "Zn", "second": "In", "second_percent": 5, "third": "Mg", "third_percent": 25, "fourth": null, "fourth_percent": 0}, "nominal_atomic_percent": {"In": 2.47, "Mg": 12.35, "O": 50.62, "Zn": 34.57}, "method": "One cell of this glass, which learned potentials quenched from the melt and DFT then relaxed. One cell's values scatter about the glass's. Springs kept the hot anions from pairing. So fast a quench leaves more disorder than a real glass has, and the composition may really crystallise or unmix. VASP then calculated the cells in r²SCAN+rVV10 at one k-point, without spin. A cell counts as relaxed if no force is over 0.15 eV/Å. A learned potential proposes how the ions follow a strain or a field, and directions in which it slides are pinned. That can leave one cell's modulus a fifth too high. The moduli are Voigt's averages, an upper bound. Neighbours are counted within 1.32 times the cation's usual distance to its three nearest anions, and their means are over the cations. The mean bond length averages each kind of bond's median. The formation energy is from the elements' crystals and molecules, whose runs had their own cutoff and k-meshes, with no correction. The electrons' responses are plain r²SCAN's. ε∞ is from our DFT code, by perturbation theory on a 3×3×3 mesh, with the cells as VASP had relaxed them. The ions' part of κ is VASP's, with Born charges from a finite field at one k-point. The spectrum is VASP's, of independent electrons on a 3×3×3 mesh, with the empty bands raised by HSE06's shift. Tauc's line is fitted where α is 30,000 to 200,000 per cm, and no gap is given where it ends well below the cells' lowest transitions. The index is at 633 nm, from our DFT code's ε∞, with that spectrum's dispersion.", "check_against_measurements": {"summary": "Against measurements on dense films and bulk glasses of oxides and oxynitrides, this method's mean error, and its root-mean-square error in a change, were: density 1% low and 5% (45 cases); Young's modulus 18% low and 21% (29 cases); index 1% high and 3% (34 cases); dielectric constant κ 3% low and 37% (76 cases); Tauc gap 13% low and 23% (31 cases, and 1 with no value). Over amorphous materials of all sorts, they were 1% high and 2% for 50 bond lengths, and 1% high and 13% for 53 coordination numbers. No formation energy or thermal conductivity was compared. Those cases had ε∞ from VASP's finite field at one k-point, so the index and κ with our DFT code's ε∞ haven't been compared with measurements.", "properties": {"density": {"bar": "met", "least_change_taken_as_resolved": "12%"}, "Young's modulus": {"bar": "missed, with an error in a change of 21% (23% among films), against a bar of 11% and 64% for predicting no change", "least_change_taken_as_resolved": "26%"}, "refractive index": {"bar": "missed, with an error in a change of 4.1% among films, against a bar of 3.5% and 19% for predicting no change", "least_change_taken_as_resolved": "7%"}, "dielectric constant κ": {"bar": "missed, with an error in a change of 37% (45% among films), against a bar of 15% and 90% for predicting no change", "least_change_taken_as_resolved": "57%"}, "mean bond length": {"bar": "missed, with an error in a change of 2.7% among films, against a bar of 2% and 22% for predicting no change", "least_change_taken_as_resolved": "4%"}, "mean coordination number": {"bar": "missed, with an error in a change of 13% (15% among films), against a bar of 10% and 69% for predicting no change", "least_change_taken_as_resolved": "17%"}}}, "atoms_in_the_cell": {"In": 2, "Mg": 12, "O": 49, "Zn": 34}, "density_g_per_cm3": 4.902, "youngs_modulus_gpa": 84.841, "mean_coordination": 4.167, "mean_bond_length_angstrom": 1.987, "formation_energy_ev_per_atom": -1.835, "static_dielectric_constant": 11.341, "refractive_index": 2.033, "bulk_modulus_gpa": 94.017, "shear_modulus_gpa": 31.432, "electronic_dielectric_constant": 3.896, "hse06_gap_between_levels_at_gamma_ev": 2.578, "failures": [], "structure_from_the_learned_potential": {"cubic_cell_side_angstrom": 10.632, "positions_angstrom": {"In": [[9.164, 6.963, 2.566], [0.572, 4.225, 9.824]], "Mg": [[7.799, 4.809, 0.097], [1.374, 0.089, 8.412], [9.545, 8.91, 8.358], [4.874, 10.219, 5.028], [2.915, 3.42, 2.753], [1.64, 1.855, 0.822], [3.845, 9.674, 7.578], [5.826, 4.209, 7.924], [8.573, 3.328, 8.063], [2.488, 5.873, 1.132], [5.096, 4.919, 4.628], [7.475, 6.916, 5.038]], "O": [[5.796, 6.641, 3.963], [4.341, 7.886, 8.64], [10.492, 10.078, 9.529], [7.495, 4.874, 8.755], [1.913, 8.91, 7.808], [6.959, 7.51, 6.793], [2.187, 5.552, 9.652], [9.766, 8.272, 1.06], [4.255, 4.982, 1.649], [2.715, 3.42, 7.389], [3.558, 0.575, 5.935], [1.285, 9.307, 4.666], [0.719, 1.01, 6.745], [8.554, 2.525, 6.29], [5.814, 10.067, 7.795], [2.495, 10.326, 0.933], [4.501, 9.865, 3.141], [0.324, 6.042, 2.83], [4.111, 8.462, 5.769], [6.726, 0.117, 5.055], [8.98, 5.724, 5.465], [2.945, 7.211, 2.699], [1.818, 1.716, 3.44], [3.253, 0.633, 8.701], [9.573, 0.399, 4.244], [8.492, 8.303, 4.001], [5.777, 0.242, 10.473], [7.539, 5.798, 1.849], [7.589, 10.453, 1.719], [3.673, 2.057, 1.365], [10.555, 0.928, 1.24], [1.668, 7.706, 0.24], [9.337, 3.291, 3.19], [1.541, 3.883, 1.277], [8.155, 1.813, 9.359], [4.919, 3.51, 9.491], [6.95, 3.23, 1.005], [3.143, 4.604, 4.286], [5.858, 2.373, 7.23], [7.757, 8.471, 9.403], [4.815, 5.275, 6.614], [0.897, 2.177, 9.561], [10.369, 4.163, 7.865], [9.747, 5.171, 0.293], [5.193, 8.094, 0.874], [9.928, 6.995, 8.43], [1.518, 6.304, 5.956], [9.127, 9.635, 6.639], [6.58, 3.639, 4.409]], "Zn": [[2.037, 8.215, 6.027], [4.253, 7.856, 3.918], [7.206, 9.484, 6.64], [0.934, 2.723, 7.421], [10.478, 4.343, 2.101], [3.241, 8.517, 1.252], [1.796, 0.531, 5.136], [5.802, 8.792, 9.522], [10.067, 9.16, 4.888], [5.714, 9.816, 1.632], [3.922, 0.791, 10.441], [10.493, 7.006, 10.331], [3.339, 4.257, 9.038], [8.255, 9.224, 0.412], [2.479, 7.555, 9.091], [9.503, 0.871, 6.149], [5.037, 7.158, 6.973], [10.422, 1.573, 3.048], [4.984, 3.462, 0.753], [3.939, 1.872, 7.292], [8.82, 3.924, 4.993], [3.093, 0.464, 2.687], [0.631, 9.617, 0.708], [10.392, 5.909, 6.811], [7.243, 1.42, 0.558], [9.826, 1.185, 10.082], [1.834, 6.188, 3.978], [7.433, 3.88, 2.733], [6.438, 1.054, 8.579], [7.929, 6.71, 8.279], [7.928, 10.26, 3.615], [2.873, 4.897, 6.196], [5.584, 6.414, 1.947], [6.73, 2.027, 5.524]]}}, "structure_relaxed_by_dft": {"cubic_cell_side_angstrom": 10.612, "positions_angstrom": {"In": [[9.161, 6.936, 2.582], [0.585, 4.21, 9.793]], "Mg": [[7.793, 4.792, 0.099], [1.368, 0.097, 8.412], [9.534, 8.884, 8.339], [4.861, 10.205, 5.02], [2.907, 3.426, 2.735], [1.632, 1.835, 0.826], [3.837, 9.655, 7.566], [5.816, 4.188, 7.913], [8.563, 3.32, 8.058], [2.462, 5.882, 1.142], [5.084, 4.91, 4.629], [7.465, 6.904, 5.023]], "O": [[5.791, 6.626, 3.961], [4.323, 7.872, 8.631], [10.471, 10.044, 9.521], [7.476, 4.855, 8.747], [1.906, 8.905, 7.796], [6.951, 7.473, 6.78], [2.174, 5.563, 9.629], [9.742, 8.245, 1.076], [4.233, 4.989, 1.635], [2.697, 3.417, 7.385], [3.547, 0.584, 5.917], [1.291, 9.276, 4.632], [0.715, 0.988, 6.735], [8.538, 2.526, 6.286], [5.798, 10.045, 7.776], [2.487, 10.329, 0.937], [4.492, 9.847, 3.138], [0.357, 6.027, 2.777], [4.112, 8.456, 5.764], [6.71, 0.107, 5.043], [8.998, 5.732, 5.392], [2.946, 7.207, 2.69], [1.807, 1.724, 3.429], [3.249, 0.625, 8.68], [9.554, 0.392, 4.25], [8.471, 8.286, 3.991], [5.763, 0.246, 10.448], [7.53, 5.79, 1.839], [7.572, 10.444, 1.714], [3.678, 2.055, 1.378], [10.528, 0.919, 1.237], [1.66, 7.696, 0.255], [9.309, 3.276, 3.18], [1.54, 3.865, 1.258], [8.139, 1.814, 9.337], [4.9, 3.461, 9.463], [6.936, 3.229, 1.002], [3.142, 4.605, 4.265], [5.85, 2.369, 7.208], [7.747, 8.456, 9.385], [4.801, 5.25, 6.614], [0.899, 2.155, 9.539], [10.347, 4.155, 7.844], [9.73, 5.137, 0.285], [5.188, 8.091, 0.871], [9.916, 6.974, 8.417], [1.521, 6.299, 5.944], [9.111, 9.602, 6.627], [6.56, 3.633, 4.405]], "Zn": [[2.039, 8.211, 6.019], [4.25, 7.839, 3.917], [7.19, 9.45, 6.629], [0.926, 2.706, 7.407], [10.456, 4.312, 2.09], [3.234, 8.522, 1.257], [1.784, 0.528, 5.122], [5.79, 8.783, 9.51], [10.051, 9.132, 4.878], [5.703, 9.815, 1.633], [3.916, 0.828, 10.413], [10.461, 6.986, 10.324], [3.345, 4.282, 9.017], [8.258, 9.221, 0.41], [2.458, 7.545, 9.077], [9.473, 0.865, 6.151], [5.025, 7.137, 6.971], [10.392, 1.555, 3.041], [4.977, 3.474, 0.752], [3.928, 1.879, 7.281], [8.818, 3.912, 4.987], [3.101, 0.48, 2.689], [0.63, 9.585, 0.724], [10.379, 5.904, 6.79], [7.227, 1.423, 0.557], [9.801, 1.175, 10.058], [1.828, 6.201, 3.975], [7.409, 3.886, 2.731], [6.414, 1.056, 8.563], [7.919, 6.691, 8.275], [7.913, 10.234, 3.605], [2.856, 4.875, 6.179], [5.577, 6.411, 1.94], [6.722, 2.014, 5.508]]}}, "run_times": ["r²SCAN response to a field in our DFT code, 4 runs (97 to 104 atoms): 25 to 29 s each on one H100."]}